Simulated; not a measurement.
{"formula": "ZrSiO4", "space_group": "I4_1/amd", "property": "an insulator's band gap by Slater's half-occupation idea, a semilocal stand-in for GW", "method": {"name": "the DFT-1/2 method, starting from the crystal as relaxed in r²SCAN", "program": "VASP 6.6.1; Quantum ESPRESSO 7.5 for the free atoms' tabulated potentials", "run_in": "PBEsol-1/2", "in_general": "Ferreira, Marques and Teles's method (2008) adds to PBEsol the change in an atom's potential on losing half an electron, cut off to give the widest gap. It is self-consistent, without spin–orbit coupling. Against Tran and Blaha's measured gaps (2017), ours average 0.3 eV too wide for 32 semiconductors (at worst 1.0), and too narrow for five wide-gap oxides (0.5), seven wide-gap halides (1.0), and copper(I) oxide and halides (0.9). Quantum ESPRESSO's atomic code gives that change in the potential, and VASP the levels. Our own scripts trim the change, add it to the PAW data, choose the shells and radii, and find the band edges.", "caveats": ["Its base functional and its rule for d shells were kept here partly because the alternatives overshot measured gaps further, and this crystal may have been among those compared."]}, "structure": {"origin_choice": 2, "cell": {"a": 6.624, "c": 5.988}, "sites": [["Zr", "4a", 0, 0.75, 0.125], ["Si", "4b", 0, 0.25, 0.375], ["O", "16h", 0, 0.066, 0.1959]], "relaxed_in": "r²SCAN", "starting_structure": "a measured one from the Crystallography Open Database"}, "values": {"band_gap_in_PBEsol-1/2_in_eV": 7.0, "excess_of_the_least_direct_gap_over_the_band_gap_in_PBEsol-1/2_in_eV": 0.27}, "notes_on_the_results": {"notes": ["Band gap in PBEsol-1/2, by VASP, on the structure that r²SCAN gave: 7.00 eV, indirect, from Γ to a point near k = (0.46, 0.46, 0.5). The least direct gap is 7.27 eV, at a point near k = (0.17, 0.17, 0.25). Here k is in the reciprocal axes of the conventional cell.", "In plain PBEsol, the valence top's projection on the atoms' orbitals is 100% O p. Half an electron was taken from O 2p.", "The radius was scanned on a coarser k-mesh, where plain PBEsol gives a gap of 4.62 eV. With O 2p's potential cut off at 1.24, 1.45 and 1.70 Å, the gap is 6.71, 7.00 and 6.76 eV, so 1.46 Å was taken, at the peak of a curve through those.", "With the correction, the projection is 100% O p at the valence top, and 87% Zr d at the conduction bottom.", "Band gap in r²SCAN itself, by our DFT code in the ground state: 5.24 eV, indirect, from Γ to a point near k = (0.42, 0.39, 0.45)."]}, "run_times": {"this_calculation": ["VASP, PBEsol-1/2 ground state and band-edge search, with the coarser runs that choose the correction (12 atoms, 4×4×4 k-mesh): 1.7 min on 16 vCPUs (AMD EPYC)."]}}